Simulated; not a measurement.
{"formula": "BiInTe2", "space_group": "R3m", "property": "point defect", "of": {"defect": "Te on In's site"}, "method": {"name": "HSE06 supercell at one k-point, with the atoms held where r²SCAN+rVV10 left them after a search in PBEsol, and corrected for its size", "program": "VASP 6.6.1, with our DFT code for the band gap and the permittivities, and pydefect 0.10.1 for the correction", "known_error": "This sort of defect wasn't checked systematically, but donors' levels deeper than 0.1 eV were 0.3 eV from measured ones on average, and anion vacancies' 0.5 eV; those tests had no host whose gap r²SCAN closes."}, "notes": ["Charges from +3 to +1 were calculated, in a supercell of 48 atoms whose images lie 12.3 Å apart. There, at one mean-value k-point, away from Γ, VASP relaxed ten defect structures with PBEsol, and then, with r²SCAN+rVV10, the best at each charge that the defect held. A relaxation stops, often at its first step in the second functional, once it is predicted to gain under 4 meV more in the first or 8 meV in the second, and that gain is counted. One that runs out of steps may have up to 50 meV left. The size correction (after Kumagai and Oba) uses a static permittivity of 74 to 154 by axis, from our DFT code's perturbation theory with r²SCAN. That functional gives this crystal next to no gap, so the permittivity is a rough one, from a coarse k-mesh that avoids the points of high symmetry.", "A shallow level's depth isn't the hybrid's own, since the model takes its mass and permittivity from the study in r²SCAN."], "caution": "Some of these results are doubtful; see the notes after them.", "values": {"host_band_gap_eV": 0.15, "stable_charges": [1, 0], "further_charges_may_be_stable": true, "transition_levels": [{"charges": "+1/0", "above_valence_band_eV": 0.15, "below_conduction_band_eV": 0.0, "kind": "shallow donor"}]}, "structure": {"cell": {"a": 4.412, "c": 24.324}, "sites": [["Bi", "3a", 0, 0, 0], ["In", "3a", 0, 0, 0.1724], ["Te", "3a", 0, 0, 0.4075], ["Te", "3a", 0, 0, 0.5879]], "relaxed_in": "r²SCAN+rVV10", "starting_structure": "a calculated one from the Alexandria database"}, "ground_state": {"method": "r²SCAN+rVV10", "program": "our DFT code", "energy_above_hull_meV_per_atom": 90, "magnetic_order": "none"}, "notes_on_the_results": {"notes": ["The perfect crystal gains by a distortion that a defect or a carrier set off in another calculation, so it is probably unstable at 0 K, and these numbers are for the undistorted form.", "VASP then ran HSE06 on one of the defect's structures and on the perfect cell, with the atoms held. Those are the states that were stable in r²SCAN or might become so, and the hybrid hasn't tested any other charge. The valence-band top is the perfect cell's highest level, moved by r²SCAN's step from its k-point to the true top, and the gap of 0.1 eV is HSE06's by our DFT code. Spin–orbit coupling is left out, and may narrow that gap by up to about 1 eV.", "As the Fermi level rises through the gap, the defect's charge goes from +1 to 0. (+1/0) is shallow: no supercell had that charge, and a hydrogen-like model with a calculated band mass of 0.22 free-electron masses binds it by under 0.01 eV. No negative state was found to be stable in the gap.", "Counting from the valence-band top, the study from r²SCAN+rVV10's energies, in the same gap, has (+1/0) shallow, under 0.01 eV from the conduction-band bottom by a hydrogen-like model.", "At a charge of +1, it has 4 Te at 2.96 to 3.13 Å and 2 In at 3.58 Å, where In had 6 Te at 3.24 to 3.49 Å (of which 2 Te are now 4.21 to 4.28 Å away), and lies 1.0 Å off the site.", "No run was made at a charge of 0, so a deeper state there isn't ruled out. No run was made at a negative charge, since the search stops where PBEsol shows no level of the defect's own for more electrons, so such a state isn't ruled out.", "With so narrow a gap in r²SCAN the bands are far from parabolic, so the band mass is rough, and so is a shallow level's depth. Only the nearest neighbours are listed, so longer bonds may be left out.", "In r²SCAN+rVV10 the crystal's bands meet or nearly do, so its step to the valence-band top is rough.", "The remaining notes are on the crystal's structure and ground state.", "Another structure of this formula, one built by analogy with a form of TlBiTe₂, in space group R-3m, lies 45 meV per atom below the crystal.", "The ground state's bands, in r²SCAN+rVV10, touch or overlap only slightly, and that functional can close a real gap."]}, "run_times": {"this_property": ["Our DFT code, r²SCAN single point, 2 runs (4 atoms): 5 s (75 k-points) and 28 s (1,728 k-points) on 4 vCPUs (AMD EPYC).", "Our DFT code, r²SCAN single point with band energies, 3 runs (4 atoms): from 10 s (392 k-points, bands at 11 k-points) to 20 s (392 k-points, bands at 181 k-points) on 4 vCPUs, summing to 42 s.", "Our DFT code, r²SCAN single point with band energies (4 atoms, 392 k-points, bands at 612 k-points): 17 s on 16 vCPUs (AMD EPYC).", "Our DFT code, HSE06 single point with band energies, 3 runs (4 atoms, 108 k-points): from 23 s (bands at 3 k-points) to 55 s (bands at 6 k-points) on 16 vCPUs (Intel Xeon), summing to 1.9 min.", "Our DFT code, r²SCAN DFPT permittivity and Born charges with their ground state (4 atoms, 64 k-points): 2.5 min on 4 vCPUs (Intel Xeon).", "Our DFT code, r²SCAN DFPT Γ-point phonons with their ground state (4 atoms, 64 k-points): 5.5 min on 4 vCPUs (Intel Xeon).", "pydefect, finite-size charge corrections, 12 runs: 2 to 4 s each on 4 vCPUs, summing to 31 s.", "Its runs, timed or not, include those on the perfect crystal, and the semilocal search for the defect's structures."]}}